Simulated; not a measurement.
{"formula": "Ni7Ir3", "space_group": "C2/m", "property": "Bader charges", "method": {"name": "r²SCAN, with Bader's analysis of the density", "program": "our DFT code", "known_error": "In our tests on over 100 crystals, our DFT code's and VASP's mean charges of an element differed by 0.01 e in the median, and by about 0.3 e at most, in perchlorates, where our DFT code's match a calculation with all the electrons."}, "notes": ["Sites are numbered by element in the order of the structure's list, and are given only where an element's atoms differ by 0.05 e or more.", "A Bader charge is not an oxidation state: in a salt it's usually smaller, and in an alloy it also counts how the atoms share the space.", "Our own script averages the atoms' charges, and gives any maximum of the density on a bond between two like atoms of a non-metal or metalloid to those atoms.", "Electrons between the atoms, as in an electride, count as an atom's unless the density has a maximum there.", "The values leave out spin–orbit coupling.", "The remaining notes are on the crystal's structure and ground state.", "The magnetic orders were compared without spin–orbit coupling, which is strong on Ir, and can change which is lowest.", "r²SCAN can give a metal moments that are too large, or that the real one lacks, and can choose the wrong order."], "values": {"mean_charges_e": {"Ni": 0.2, "Ir": -0.47}, "charges_of_unlike_sites_e": {"Ni1": 0.19, "Ni2": 0.22, "Ni3": 0.22, "Ni4": 0.17, "Ir1": -0.54, "Ir2": -0.43}, "mean_basin_volumes_Å3": {"Ni": 10.1, "Ir": 15.9}}, "structure": {"cell": {"a": 13.015, "b": 3.624, "c": 5.121, "beta": 101}, "sites": [["Ni", "2a", 0, 0, 0], ["Ni", "4i", 0.1992, 0, 0.5971], ["Ni", "4i", 0.4015, 0, 0.1999], ["Ni", "4i", 0.4028, 0, 0.7014], ["Ir", "2c", 0, 0, 0.5], ["Ir", "4i", 0.1994, 0, 0.1064]], "relaxed_in": "r²SCAN", "starting_structure": "a calculated one from the Alexandria database"}, "ground_state": {"method": "r²SCAN", "program": "our DFT code", "energy_above_hull_meV_per_atom": 50, "magnetic_order": "ferromagnetic"}, "run_times": {"this_property": ["Our DFT code, r²SCAN single point with Bader charges (10 atoms, 768 k-points, spin-polarised): 81 s on 16 vCPUs (AMD EPYC)."]}}